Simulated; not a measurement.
{"formula": "Mg2HgZnSe4", "space_group": "I-42m", "property": "point defect", "of": {"defect": "Zn vacancy"}, "method": {"name": "r²SCAN+rVV10 supercell at one k-point, searched from several starting structures in PBEsol, corrected for its size, and set against HSE06's band edges", "program": "VASP 6.6.1, with our DFT code for the band edges and the permittivity, and pydefect 0.10.1 for the correction", "known_error": "This sort of defect wasn't checked systematically, but donors' levels deeper than 0.1 eV were 0.4 eV from measured ones on average, and anion vacancies' 0.6 eV, and localised holes were up to 0.8 eV too deep; formation energies were 0.5 eV off for Schottky and Frenkel pairs, nearly all in halides, and a like calculation of neutral oxygen vacancies was 0.8 eV off."}, "notes": ["Charges from +4 to −2 were calculated, in a supercell of 48 atoms whose images lie 11.1 Å apart. There, at one mean-value k-point, away from Γ, VASP relaxed 39 defect structures with PBEsol, and then, with r²SCAN+rVV10, the best at each charge that the defect held. A relaxation stops, often at its first step in the second functional, once it is predicted to gain under 4 meV more in the first or 8 meV in the second, and that gain is counted. One that runs out of steps may have up to 50 meV left. The size correction (after Kumagai and Oba) uses a static permittivity of 9.8 to 10.1 by axis.", "At a charge of 0 or above, the vacancy's holes can bond the anions around it in many ways. So further starting structures brought those anions together, or moved one towards the empty site. The most promising new structures, if any, were also relaxed in r²SCAN+rVV10, and count where it finds them clearly lower. A still lower one isn't ruled out.", "The remaining notes are on the crystal's structure and ground state.", "The gap in r²SCAN+rVV10 is typically 20 to 30% too narrow, by our tests.", "With spin–orbit coupling a gap in r²SCAN+rVV10 is usually too narrow, so it needn't be nearer the real one than the gap without."], "caution": "Some of these results are doubtful; see the notes after them.", "structure": {"cell": {"a": 5.936, "c": 11.681}, "sites": [["Mg", "4d", 0, 0.5, 0.25], ["Hg", "2a", 0, 0, 0], ["Zn", "2b", 0, 0, 0.5], ["Se", "8i", 0.2338, 0.2338, 0.3747]], "relaxed_in": "r²SCAN+rVV10", "starting_structure": "a calculated one from the Alexandria database"}, "values": {"host_band_gap_eV": 2.13, "stable_charges": [2, 0, -1, -2], "further_charges_may_be_stable": true, "transition_levels": [{"charges": "+2/0", "above_valence_band_eV": 0.51, "below_conduction_band_eV": 1.62}, {"charges": "0/-1", "above_valence_band_eV": null, "below_conduction_band_eV": null}, {"charges": "-1/-2", "above_valence_band_eV": 1.14, "below_conduction_band_eV": 0.99, "kind": "hole localised at the defect"}], "formation_energy_with_fermi_level_at_valence_band_top_eV": {"+4": 1.55, "+2": 1.0, "0": 2.03, "-1": 2.9, "-2": 4.04}, "formation_energy_with_fermi_level_in_mid_gap_eV": 1.84, "growth_for_these_energies": {"favours_the_defect": "most", "chemical_potentials_from_elements_at_0_K_eV": {"Zn": -1.59}, "in_equilibrium_with": ["the phases into which the crystal would decompose, in its place", "solid MgSe from the Materials Project", "solid ZnSe from the Materials Project", "solid MgSe₂ from the Materials Project"]}, "opposite_growth": {"chemical_potentials_from_elements_at_0_K_eV": {"Zn": -1.15}, "in_equilibrium_with": ["the phases into which the crystal would decompose, in its place", "elemental Hg", "solid HgSe from the Materials Project", "solid ZnSe from the Materials Project"], "adds_to_formation_energy_eV": 0.44}, "unpaired_electrons": {"+2": 0, "0": 0, "-1": 1, "-2": 0}, "capture_of_a_carrier": {"charge_before": -1, "captures": "electron", "zero_phonon_line_eV": 0.99, "relaxation_energy_eV": 0.5, "mean_phonon_energy_meV": 21, "huang_rhys_factor": 24.0, "classical_barrier_to_nonradiative_capture_eV": 0.12, "emission_peak_if_radiative_eV": 0.49, "emission_width_at_300_K_eV": 0.39}}, "ground_state": {"method": "r²SCAN+rVV10", "program": "our DFT code", "energy_above_hull_meV_per_atom": 29, "magnetic_order": "none"}, "notes_on_the_results": {"notes": ["Aligned by the mean electrostatic potential, HSE06's valence-band top lies 0.31 eV below r²SCAN+rVV10's, and its conduction-band bottom 0.21 eV above r²SCAN+rVV10's, whose gap is 1.61 eV with the supercell's settings. These values leave out spin–orbit coupling, which narrows the ground state's gap by 0.11 eV. Unless it is said below, a deep level stays put while those edges move, so its depth changes by that edge's shift.", "The level (+2/0) takes more than one electron at once, and there the charge +1 lies at most 0.51 eV higher (which is what a free hole adds to the charge of 0), so the size of any negative U isn't known. The level (0/−1) isn't settled, since if the localised hole comes out too deep, it comes out too near the valence band. The crossing (0/−2) doesn't depend on that, and lies 1.01 eV above the valence-band top. At the level (−1/−2) the hole is localised on a single Se (one with 1 Hg and 2 Mg neighbours). Its energy is taken from the orbital that it empties, in the distorted cell with that orbital filled, since r²SCAN would spread it out, and moves with the valence-band top from r²SCAN to HSE06.", "At a charge of −2, its 4 nearest Se (at first 2.45 Å away) move about 0.1 Å inwards. At a charge of 0, its 4 nearest Se (at first 2.45 Å away) move by 0.1 to 0.5 Å inwards, and two Se have formed a bond of 2.42 Å. At a charge of +2, its 4 nearest Se (at first 2.45 Å away) move about 0.45 Å inwards, and 4 atoms have between them formed 2 Se–Se bonds of 2.42 Å. At a charge of −1 the defect has the localised hole. 66% of its orbital is on one Se. The Se's 2 bonds to Mg, of 2.51 Å, lengthen by 0.07 Å, and its bond to Hg, of 2.57 Å, lengthens by 0.13 Å. The Se moves 0.41 Å relative to those neighbours.", "At a charge of +4 it or the atoms near it can rearrange, but the best such structure that was found misses being stable by 0.56 eV where it comes nearest: one Se atom nearby moves 2.4 Å, into the empty site, and then has 3 Se at 2.37 to 2.41 Å.", "These energies put the crystal 29 meV per atom above its competing phases of other formulas, which is within the functional's error, so it is taken as level with them, which narrows the chemical potentials' range or fixes them.", "At a charge of −1 the defect can capture an electron from the conduction-band bottom, which frees 0.99 eV. The atoms then move, by 7.1 amu^½ Å in mass-weighted distance, and give 0.50 eV to phonons, so the emission peaks at 0.49 eV. Of that relaxation, 0.14 eV is the correction for the cell's size, mostly for the ions' polarisation beyond it. The motion and its forces are only those within the cell. By the forces that set off that motion, the phonons' mean energy is 21 meV, and so the Huang–Rhys factor is 24. That makes the band 0.24 eV wide at half its height in the cold, and 0.39 eV at 300 K. The two states' parabolas cross 0.12 eV up, which is the classical barrier to capture without light. Any error in HSE06's gap passes into these energies. Stiff modes rule the phonons' mean energy, so the Huang–Rhys factor is a lower bound. In our tests in GaN, this method's emission peaks were 0.15 to 0.9 eV too low.", "These numbers aren't settled, and are only for information. Counted from the valence-band top, the runs put the level (0/−1) at 0.87 eV.", "With the Fermi level less than 0.11 eV below the conduction-band bottom its energy is below zero, so it would form until it had pushed the Fermi level back.", "The size correction reaches 2.3 eV, so the energy at a charge of +4 is less sure. The charge −1 is stable by only 0.13 eV, which is within this method's error, so it may not be stable at all. Only the nearest neighbours are listed, so longer bonds may be left out."]}, "run_times": {"this_property": ["Our DFT code, r²SCAN single point, 2 runs (8 atoms): 8 s (75 k-points) and 9 s (200 k-points) on 4 vCPUs (Intel Xeon 6975P-C).", "Our DFT code, r²SCAN single point with band energies, 3 runs (8 atoms): from 9 s (75 k-points, bands at 3 k-points) to 15 s (75 k-points, bands at 49 k-points) on 4 vCPUs, summing to 33 s.", "Our DFT code, HSE06 single point (8 atoms, 75 k-points): 30 s on 16 vCPUs (AMD EPYC).", "Our DFT code, r²SCAN DFPT Γ-point phonons, permittivity and Born charges with their ground state (8 atoms, 75 k-points, 7×7×7 k-mesh for the density and further k-points of its own for the field's response): 88 s on 4 vCPUs (AMD EPYC 9R45).", "pydefect, finite-size charge corrections, 44 runs: 2 to 3 s each on 4 vCPUs, summing to 1.9 min.", "Its runs, timed or not, include those on the perfect crystal, and any on an element, but not those behind its hull of competing phases."]}}